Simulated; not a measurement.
{"what": "Modifying a surface, as before an etch: added Cl, on bare Mo(110)", "coverage": "4 Cl atoms in the cell, which is 4.8 per nm², or 1/3 for each (1×1) cell of the unreconstructed face", "series": "The coverage changes, through 1, 3, 4, 6, 9 and 12 in the cell.", "method": "Plane-wave PAW DFT in our DFT code, with a smooth cutoff centred on 570 eV, a shifted 4×4 mesh, a dipole correction, and Gaussian smearing of 0.2 eV, extrapolated to zero. Slabs and gases were relaxed in r²SCAN+rVV10. RPBE and rev-vdW-DF2 are single points on the r²SCAN+rVV10 structures and lattice, and of those only rev-vdW-DF2 has dispersion. The cell keeps the untreated lattice, so a modified layer can be strained. Energies have no zero-point, thermal or spin–orbit terms, and none is a barrier. Each slab's energy had a search for lower electronic states, spin-polarised ones included. Each gas is the lowest of a few shapes, in each functional's own lowest spin, which needn't be the measured ground state.", "starting_surface": "Mo₆₀, over 83.9 Å². The slab was cut from the bulk crystal, with 5 atomic layers. The lowest 2 are held at the bulk's places.", "search": "Basin hopping with short anneals, on the learned potentials PET-MAD-XS and PET-MAD-S (1.6), which have no spin, tried 8,439 structures, with the added atoms on the surface, in its bonds and beneath it. The lowest structures with other added elements were also tried here, first on a learned potential. The surface's own atoms could move, but none was added or lost. A structure didn't count if a molecule had come off, if two like added atoms had bonded, if one lay among the held atoms, or if it stood over 6 Å above the starting top. DFT calculated 17 of them and relaxed 8, with PET-MAD-S choosing the optimiser's steps. DFT ranked them without spin, apart from the few that had a search for lower states. The lowest in this cell needn't be the real surface's form, nor one that it can reach.", "known_errors": "This kind's check against measurements passed for structures, and missed for energies and levels. In r²SCAN+rVV10, 25 bond lengths of adatoms on metals, Si and Ge were off by a mean 1.3% (0.03 Å), and the commonest site was right in all 30 layers, though for I on Ni(100) the lowest structure was a rebuilt one, and not the measured overlayer. It overbound H, O, Cl and I on metals by a mean 12% of the bond to the free atom (0.41 eV in 14 cases, against a mark of 8%), and by 28% in the four with a halogen. On those 14, rev-vdW-DF2 erred by 12% and RPBE by 5%. They take the lowest calculated coverage, which can be below the measured one. In r²SCAN+rVV10, eight changes of a work function, ionisation energy or electron affinity were off by a mean 38% (0.51 eV, against a mark of 25%), and 11 of 12 measured signs were right. The largest error was 87% (2.6 eV), for O on diamond, where the search found a rebuilt layer that the real surface needn't have. Against nine measured enthalpies of reactions among main-group gases, the bare electronic energies were off by a mean 2% (0.16 eV) in r²SCAN+rVV10, 8% in RPBE, 5% in rev-vdW-DF2 and 2% in HSE06. Against four of tungsten's fluorides, which also lack spin–orbit coupling, r²SCAN+rVV10 overbound by a mean 7% (0.9 eV). Removal energies haven't been checked against measurements, and aren't etch rates. They can jump by several eV between coverages, with how well the hole heals. Of about 1,600 whose remaining atoms another calculation also reached, a fifth were over 10% lower with the rest in its lowest known form. RPBE's removal energies can be far below the others'. In one test each on Si, TiN and HfO₂, relaxing the slabs in RPBE at its own volume raised them by 1, 5 and 19% (up to 0.65 eV), which closed under a fifth of that difference. A second search, twice as hard and from another seed, ended over 0.05 eV a cell above or below the first in 3 of 78 plain overlayers, and in 33 of 76 rebuilt layers. Those 33 differed by a median 3% of the mean reaction energy (0.04 eV), and four by over 10%. On the same structures and one k-point, VASP differed from our DFT code by a mean 0.7% in both 173 reaction energies (0.01 eV) and 100 removal energies (0.03 eV). We relaxed two coverages of F on this face again in r²SCAN+rVV10, on a slab with two more free layers. That moved their mean energies from F₂ by under 1%, and their changes of the work function by at most 0.07 eV (3%).", "lowest_structure_in_r²SCAN+rVV10": "The added atoms lie on the surface, and break none of its back bonds.", "reaction_energies_eV (negative is downhill)": [{"reaction": "1/2 Cl₂(g) → Cl(surface)", "mean_from_the_starting_surface": {"r²SCAN+rVV10": -3.27, "RPBE": -2.52, "rev-vdW-DF2": -3.01}, "methods_on_its_sign": "they agree", "mean_from_3_to_4_in_the_cell": {"r²SCAN+rVV10": -3.22, "RPBE": -2.41, "rev-vdW-DF2": -2.94}}, {"reaction": "Cl(g) → Cl(surface)", "mean_from_the_starting_surface": {"r²SCAN+rVV10": -4.58, "RPBE": -3.81, "rev-vdW-DF2": -4.42}, "methods_on_its_sign": "they agree"}, {"reaction": "HCl(g) → Cl(surface) + 1/2 H₂(g)", "mean_from_the_starting_surface": {"r²SCAN+rVV10": -2.31, "RPBE": -1.61, "rev-vdW-DF2": -2.15}, "methods_on_its_sign": "they agree"}], "taking_off_an_atom": {"about": "The energy to take one atom of the surface into the gas, alone or with ligands from within 5 Å. PET-MAD-S ranked up to 12 unlike atoms that have enough within that reach, mostly with only their own and the nearest others, and DFT relaxed what the easiest of those left behind. That had no further search, so each value is an upper bound on its reaction's energy in this cell. A lone atom was taken from a modified site. Bonds and moves are net changes, since a like atom can drop into the hole. Only these products were tried.", "from_this_surface": [{"leaves_as": "Mo(g)", "its_unpaired_electrons_in_r²SCAN+rVV10": 6, "energy_eV": {"r²SCAN+rVV10": 6.9, "RPBE": 6.37, "rev-vdW-DF2": 7.64}, "methods_on_the_sign": "they agree", "bonds_cut": {"Mo–Mo": 6, "Mo–Cl": 1}, "atoms_tried": 6, "largest_move_of_the_rest_Å": 0.45}, {"leaves_as": "MoCl₄(g)", "its_unpaired_electrons_in_r²SCAN+rVV10": 2, "energy_eV": {"r²SCAN+rVV10": 10.03, "RPBE": 7.2, "rev-vdW-DF2": 9.61}, "methods_on_the_sign": "they agree", "bonds_cut": {"Mo–Mo": 6, "Mo–Cl": 11}, "its_ligands": "It had 1 of its 4 ligands, and took 3 from other atoms.", "atoms_tried": 3, "largest_move_of_the_rest_Å": 0.2}], "from_the_starting_surface": [{"leaves_as": "Mo(g)", "its_unpaired_electrons_in_r²SCAN+rVV10": 6, "energy_eV": {"r²SCAN+rVV10": 7.62, "RPBE": 7.07, "rev-vdW-DF2": 8.24}, "methods_on_the_sign": "they agree", "bonds_cut": {"Mo–Mo": 6}, "atoms_tried": 1, "largest_move_of_the_rest_Å": 0.08}]}, "the_modified_layer": {"about": "All in r²SCAN+rVV10, as means over each group. For the surface's own atoms, two numbers are the values before and after the modification. Bonds are judged by distance. A back bond joins two of the starting surface's atoms, other than H and terminal groups, and counts as broken once it's 25% longer or another atom has gone into it. ICOHP (more negative for a stronger covalent bond, and not a bond energy) and the bond order ICOBI come from our DFT code's own, still provisional projection, and compare only between bonds of the same elements. Bader's charges are left out where their basins are in doubt. Löwdin's depend on the projection, and show only trends.", "added_atoms": [{"atoms": "4 Cl, bonded to 3 Mo", "height_over_those_Å": 1.92, "Bader_charge_e": -0.64, "Löwdin_charge_e": -0.24, "Cl–Mo": {"length_Å": 2.554, "range_Å": [2.49, 2.62], "ICOHP_eV": -2.03, "ICOBI": 0.29}}], "lowest_and_highest_added_atom_over_the_starting_top_Å": [1.96, 1.96], "mean_distance_to_the_nearest_like_added_atom_Å": {"Cl": 3.66}, "the_surface's_atoms": [{"atoms": "10 Mo, bonded to 1 Cl of the added atoms", "rise_Å": 0.02, "Bader_charge_e": [-0.07, 0.15], "change_of_Löwdin_charge_e": 0.1, "back_bonds_an_atom": {"before": 6.0, "kept": 6.0}, "kept_back_bonds": {"to": "Mo", "length_Å": [2.695, 2.703], "ICOHP_eV": [-2.27, -2.17], "ICOBI": [0.627, 0.588]}}, {"atoms": "1 Mo, bonded to 2 Cl of the added atoms", "rise_Å": 0.14, "Bader_charge_e": [-0.07, 0.26], "change_of_Löwdin_charge_e": 0.15, "back_bonds_an_atom": {"before": 6.0, "kept": 6.0}, "kept_back_bonds": {"to": "Mo", "length_Å": [2.695, 2.765], "ICOHP_eV": [-2.27, -1.98], "ICOBI": [0.627, 0.545]}}], "broken_back_bonds_in_the_cell": 0}, "levels_eV": {"work_function_before_and_after": {"r²SCAN+rVV10": [4.66, 4.54], "RPBE": [4.38, 4.33], "rev-vdW-DF2": [4.78, 4.66]}, "its_change": {"r²SCAN+rVV10": -0.12, "RPBE": -0.05, "rev-vdW-DF2": -0.12}}, "other_structures": {"others_that_r²SCAN+rVV10_relaxed_to_within_0.01_to_0.2_eV_a_cell": 3}, "structure": {"about": "Relaxed in r²SCAN+rVV10, in Cartesian Å, and without its 36 deepest atoms.", "cell": [[10.428, 0.0, 0.0], [-3.792, 8.044, 0.0], [0.0, 0.0, 28.0]], "added": ["Cl 3.26 0.74 12.76", "Cl 6.84 7.34 12.76", "Cl 7.73 1.97 12.76", "Cl 3.04 4.68 12.76"], "others": ["Mo 1.37 0.78 10.94", "Mo 7.04 3.41 10.85", "Mo 2.36 6.13 10.85", "Mo 0.04 7.31 10.83", "Mo 7.60 5.96 10.83", "Mo -0.95 2.05 10.83", "Mo 1.87 3.38 10.83", "Mo 6.71 0.62 10.83", "Mo 4.73 4.61 10.83", "Mo -0.49 4.72 10.80", "Mo 5.26 7.36 10.78", "Mo 4.25 1.97 10.78", "Mo -1.44 6.73 8.71", "Mo 10.41 0.01 8.69", "Mo 2.85 1.36 8.69", "Mo 0.95 5.35 8.68", "Mo -1.89 4.02 8.68", "Mo 8.05 1.34 8.68", "Mo 3.32 4.02 8.68", "Mo 5.71 2.69 8.67", "Mo 3.77 6.69 8.67", "Mo 1.41 8.03 8.67", "Mo 6.18 5.36 8.67", "Mo 0.48 2.66 8.66"]}, "run_times": ["r²SCAN+rVV10 relaxation of the starting surface in our DFT code, with other functionals' single points (60 atoms): 2,404 s on 16 vCPUs (AMD EPYC).", "r²SCAN+rVV10 relaxations of a gas in our DFT code, with other functionals' single points, 6 runs (1 to 5 atoms): 29 to 924 s each on 8 vCPUs (AMD EPYC, Intel Xeon).", "relaxations with the treatment undone, on the learned potential PET-MAD-S (1.6): 31 s on 32 vCPUs (AMD EPYC 9755).", "r²SCAN+rVV10 relaxations of the surfaces that products leave behind, in our DFT code, with other functionals' single points, 2 runs (59 atoms): 1,392 to 3,724 s each on 32 vCPUs (AMD EPYC, Intel Xeon).", "basin hopping on the learned potentials PET-MAD-XS and PET-MAD-S (1.6), 2 runs (64 atoms): 430 to 768 s each on 16 vCPUs (AMD EPYC).", "r²SCAN+rVV10 relaxations of a coverage's candidates in our DFT code, with other functionals' single points, 2 runs (64 atoms): 2,370 to 7,336 s each on 32 vCPUs (Intel Xeon).", "relaxations with a learned potential, and not DFT (64 atoms): 1 s on one shared H100."]}